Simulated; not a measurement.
{"formula": "SiSeS", "space_group": "Cmmm", "property": "relaxed structure and formation energy", "method": {"name": "r²SCAN+rVV10", "program": "dft", "known_error": "On crystals of molecules or chains in our tests, it missed measured formation enthalpies by 0.07 eV per atom and volumes by 3% on average. Its competing phases and elements may have used any of our builds. Put on one zero, their energies agreed within 0.13 meV per atom in nine of ten, but about one magnetic run in fifty ended in another state."}, "notes": ["The hull is built from a list of measured and predicted phases of these elements, in the same method. Most of those were relaxed by a learned potential and then loosely by DFT, which in a few left the potential's cell as it was.", "The formation energy is relative to diamond Si, trigonal Se and orthorhombic S₈.", "The gap in r²SCAN+rVV10 is typically 20 to 30% too narrow, by our tests."], "structure": {"cell": {"a": 9.968, "b": 8.499, "c": 3.508}, "sites": [["Si", "4g", 0.139, 0, 0], ["Se", "4h", 0.2869, 0, 0.5], ["S", "4i", 0, 0.1907, 0]], "relaxed_in": "r²SCAN+rVV10", "before_relaxation": {"source": "a calculated one from the Alexandria database", "space_group": "Cmmm", "cell": {"a": 10.344, "b": 10.409, "c": 3.545}, "sites": [["Si", "4g", 0.1346, 0, 0], ["Se", "4h", 0.2785, 0, 0.5], ["S", "4i", 0, 0.1569, 0]]}}, "values": {"formation_energy_eV_per_atom": -0.613, "energy_above_hull_meV_per_atom": 16, "cohesive_energy_eV_per_atom": 4.14, "band_gap_eV": 2.41, "gap_is_direct": false, "least_direct_gap_eV": 2.42, "density_g_per_cm3": 3.11, "volume_Å3_per_atom": 24.77, "magnetic_order": "none", "dimensions_of_bonding": 1, "is_polar": false, "nearest_neighbours_Å": {"Si–S": 2.13, "Si–Se": 2.29}, "neighbours": {"Si": "2 S at 2.13 Å and 2 Se at 2.29 Å [SiS₂Se₂ tetrahedron, angles 99 to 115°]", "Se": "2 Si at 2.29 Å (100° apart)", "S": "2 Si at 2.13 Å (81° apart)"}, "shortest_distances_of_other_pairs_Å": {"Si–Si": 2.77}, "lowest_mixture_of_other_formulas": [{"formula": "SiS2", "space_group": "P2_1/c", "share_of_atoms": 0.5, "formation_energy_eV_per_atom": -0.753, "structure_is_from": "the Materials Project"}, {"formula": "SiSe2", "space_group": "P2_1/c", "share_of_atoms": 0.5, "formation_energy_eV_per_atom": -0.504, "structure_is_by_analogy": true}], "energy_above_that_mixture_meV_per_atom": 16}, "measured": ["Measured on SiSSe (phase not stated): density 2.67 g/cm³ (orthorhombic, shock-synthesised, X-ray density)."], "notes_on_the_results": {"notes": ["DFT reaches this structure both by itself and after a learned potential has taken the relaxation's first steps. No distortion of lower symmetry was looked for, except any that an order of spins or orbitals brings, so the crystal may be unstable against one.", "Through its 2 Se and 2 S, Si shares an edge with 1 Si, and corners with 2 Si (Si–Se–Si 100°).", "The strongest bonds, judged by their lengths, form chains, and the shortest contact between those is Se–S at 3.81 Å.", "The SiS₂ in the mixture lies 7 meV per atom below a measured form, which is in space group Ibam (COD 1010272).", "The SiSe₂ in the mixture lies 15 meV per atom below a measured form, which is in space group Ibam (COD 2107125).", "Another structure of this formula, one from OQMD in space group C2/m, lies 1 meV per atom below the crystal, which counts as a tie, and its volume is about 6% larger.", "No moments survive from a start with parallel spins.", "The band gap is indirect, from a point near k = (0, 0.38, 0) to Γ. At their nearest, the two edges' k-points lie 0.28 Å⁻¹ apart. The least direct gap lies at Γ. Here k is in the reciprocal axes of the conventional cell."]}, "run_times": {"relaxation_and_ground_state": ["The learned potential PET-MAD, first guess at the structure, which DFT may not use (6 atoms): 10 s on 4 vCPUs (AMD EPYC).", "r²SCAN+rVV10 single point, 2 runs (6 atoms, spin-polarised): 8 s (63 k-points) and 9 s (64 k-points) on 4 vCPUs (AMD EPYC).", "r²SCAN+rVV10 relaxation, 3 runs (6 atoms): from 9 s (40 k-points, 7 steps) to 14 s (64 k-points, 8 steps) on 4 vCPUs (AMD EPYC), summing to 34 s.", "r²SCAN+rVV10 relaxation (6 atoms, 288 k-points, 6 steps): 10 s on 16 vCPUs (AMD EPYC).", "r²SCAN+rVV10 single point with band energies, 2 runs (6 atoms, 64 k-points): 6 s (bands at 11 k-points) and 11 s (bands at 95 k-points) on 4 vCPUs (AMD EPYC).", "Together these used 7.9 vCPU-minutes."]}}